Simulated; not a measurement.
{"material": "amorphous Fe₆₂B₂₆Si₁₂", "nominal_atomic_percent": {"B": 26.0, "Fe": 62.0, "Si": 12.0}, "how_its_cells_were_made": "The learned potential PET-OMat-S 1.0 cooled 4 melts of about 100 atoms (starting temperature 2300 to 2600 K) at 63 to 72 K/ps, with its pressure corrected to DFT's, to 45% of their starting temperature, and then to 300 K in a few ps. VASP, in r²SCAN at one k-point, with collinear spin from a ferromagnetic start, then relaxed each glass's atoms and volume at 0 K. So fast a quench leaves more disorder than a real glass has, and the composition may really crystallise or unmix.", "cell": "Number 2 of 4. One cell's values scatter about the glass's.", "atoms_in_the_cell": {"B": 26, "Fe": 62, "Si": 12}, "structure": {"method": "A learned potential's quench, relaxed in r²SCAN by VASP.", "cubic_cell_side_angstrom": 10.027, "positions_angstrom": {"B": [[8.8, 9.74, 1.14], [2.78, 4.65, 6.42], [6.75, 0.17, 5.07], [8.94, 0.67, 2.71], [5.8, 5.27, 3.79], [1.49, 1.52, 5.83], [3.41, 3.74, 9.72], [7.19, 6.75, 1.47], [8.4, 3.1, 6.23], [8.06, 5.81, 8.57], [7.59, 9.59, 6.49], [5.17, 7.71, 5.93], [1.08, 7.48, 6.53], [4.56, 5.62, 2.53], [2.52, 5.36, 4.85], [6.44, 5.8, 7.67], [6.86, 2.17, 8.92], [0.69, 2.52, 9.53], [7.0, 9.56, 0.75], [3.44, 2.4, 8.48], [0.85, 5.37, 4.13], [1.86, 7.73, 2.06], [5.34, 3.3, 6.25], [1.75, 10.01, 9.76], [9.53, 3.24, 0.55], [5.45, 6.75, 1.28]], "Fe": [[8.29, 3.11, 2.38], [1.44, 8.95, 7.96], [6.95, 3.9, 7.61], [4.11, 6.6, 4.43], [1.99, 3.83, 8.28], [5.47, 8.37, 9.72], [5.49, 9.5, 6.92], [2.66, 9.78, 1.59], [0.6, 9.24, 3.04], [7.98, 5.68, 3.52], [9.46, 0.93, 6.55], [0.85, 5.52, 6.22], [7.09, 1.61, 6.66], [2.68, 1.85, 0.25], [0.34, 1.61, 3.97], [5.15, 1.86, 7.77], [3.73, 0.06, 8.82], [5.23, 1.6, 4.98], [2.34, 6.27, 7.96], [5.47, 1.07, 0.26], [9.82, 4.6, 8.66], [1.74, 3.5, 4.65], [6.83, 3.81, 4.92], [9.35, 4.01, 4.69], [6.88, 0.39, 2.77], [7.94, 1.55, 0.66], [6.11, 7.24, 3.18], [8.3, 8.23, 2.53], [8.1, 7.99, 9.85], [5.1, 9.14, 4.36], [1.59, 1.4, 7.96], [1.06, 9.42, 5.52], [6.0, 5.86, 5.74], [7.16, 7.68, 7.52], [4.29, 1.31, 2.47], [2.76, 1.21, 4.26], [4.16, 3.58, 1.6], [3.16, 7.94, 6.35], [9.73, 0.27, 9.27], [1.57, 3.96, 0.72], [3.28, 2.67, 6.4], [2.44, 5.39, 2.63], [3.78, 7.53, 2.18], [7.26, 0.1, 8.66], [8.37, 5.63, 6.35], [8.89, 2.36, 8.4], [3.29, 0.31, 6.35], [8.76, 9.58, 4.61], [1.73, 7.2, 4.39], [8.89, 5.77, 0.77], [0.46, 1.24, 1.33], [7.97, 1.82, 4.4], [0.44, 8.45, 0.65], [0.19, 6.66, 2.55], [2.81, 8.0, 9.8], [4.43, 4.57, 7.84], [6.33, 6.05, 9.62], [4.22, 3.94, 4.33], [10.01, 6.98, 8.47], [3.87, 5.7, 0.33], [7.71, 3.91, 9.93], [6.35, 4.78, 1.81]], "Si": [[1.34, 6.2, 0.27], [6.07, 2.65, 2.89], [0.43, 3.18, 6.64], [9.55, 7.27, 4.78], [7.2, 7.9, 5.12], [0.22, 4.21, 2.53], [9.17, 8.86, 7.49], [2.23, 2.59, 2.52], [4.66, 7.04, 7.99], [5.14, 9.25, 1.85], [2.9, 9.01, 3.93], [5.48, 3.6, 9.73]]}}, "density": {"method": "The volume that VASP's r²SCAN gave after the learned potential's quench.", "known_error": "Against 31 measured amorphous metals it was 3% high on average, and its root-mean-square error in a change was 9%.", "g_per_cm3": 6.72}}